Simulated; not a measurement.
{"material": "amorphous SiO₂/largely crystalline HfO₂ with an oxide layer of 75% Gd and 25% B", "family": "dipole layers between amorphous silica and largely crystalline hafnia", "design": {"dopant": "B", "codopant": "Gd", "share": 75}, "added_cations_1e14_per_cm2": {"B": 1.81, "Gd": 5.44}, "method": "Learned potentials made this structure. NEP89 quenched the two films, and PET-MAD relaxed them, and then, with every mass set to 25 u, melted the middle of the stack at 5000 K, held it at 3200 K for 4.5 ps, cooled it to 1400 K in 9 ps and then to 100 K, and relaxed it. r²SCAN in VASP at 420 eV (PAW, Γ point, dipole correction) then relaxed it for up to 12 steps, towards 0.12 eV/Å. Atoms tagged 0 stayed where the potentials put them, and those tagged 2 moved as one body. A threshold shift is the vacuum step of a blank, which is the same stack with a layer of HfO₂, less this stack's. The learned potential is poor for open 4f shells, so it melted Y in place of Gd, and only the DFT relaxation tells the two apart. There Gd is trivalent, with its 4f electrons held in the core, so their levels are left out of the gap. Our DFT code has no PAW file of Eu, Gd or Yb with 4f in the core, so VASP calculated these cells. The undoped ones are our DFT code's.", "check_against_measurements": "This method missed its check: for six elements, differences between mean shifts were 0.32 V off, where 0.25 was allowed and predicting no change gives 0.44. That supports a large change's direction, and not its size. The other quantities are unchecked. No measured shift was compared for B. Measured with Gd alone, in other stacks: about −0.35 V from a cap of unknown dose, though +0.11 V without the gate's silicon overlayer (Caraveo-Frescas et al., Applied Physics Letters, 2012).", "limits": "There is no silicon channel, gate metal or fixed charge, and the layer was put at the interface by hand. The potentials have no explicit long-range electrostatics. PET-MAD's energies favour large dipoles more than r²SCAN's do, so it probably exaggerates differences between layers. The slab's free faces can set its gap. The melt's height is fixed by an assumed volume for each oxide, which the added thickness mostly repeats.", "note": "This is one small glass. Its step scatters from glass to glass by 0.6 to 1.2 V, depending on the layer, so only the mean of many is a prediction. A state's shares are of its weight inside VASP's PAW spheres, and another division would give other shares.", "zero_of_the_shifts": "The blank only adds HfO₂ to HfO₂, which should shift nothing, yet its vacuum step lies 0.26 ± 0.05 V from that of the stack with no layer, for an unknown cause. So the zero of these shifts is unsure by about that much, and those from the blank were mostly more negative than the measured ones.", "threshold_shift_of_all_cells_V": {"mean": -0.361, "standard_error": 0.087, "cells": 128, "mean_from_the_stack_with_no_layer": -0.096}, "r2SCAN": {"vacuum_step_hafnia_less_silica_eV": -1.388, "slab_gap_eV": 3.552, "highest_filled_state_shares": {"O": 0.93, "Si": 0.0, "Hf": 0.0, "Gd": 0.07, "B": 0.0}, "lowest_empty_state_shares": {"O": 0.14, "Si": 0.0, "Hf": 0.86, "Gd": 0.0, "B": 0.0}, "threshold_shift_V": -0.441, "largest_force_left_eV_per_angstrom": 0.087, "dopants": {"B": {"effective_coordination_number": 3.41, "oxygen_bond_angstrom": 1.429, "share_of_its_oxygens_on_Si": 0.0, "share_of_its_oxygens_on_Hf": 0.67}, "Gd": {"effective_coordination_number": 5.21, "oxygen_bond_angstrom": 2.269, "share_of_its_oxygens_on_Si": 0.26, "share_of_its_oxygens_on_Hf": 0.7}}, "Si_O_Si_bridges": 43, "oxygens_on_one_Si": 10, "O_O_bonds": 0}, "structure_from_the_learned_potentials": {"cell_angstrom": [10.5, 10.5, 29.0], "elements": "O O Si O O Si O O O O Si Si O Si O O Si Si Si O Si O O O Si Si O O O O Si Si O O O O Si O O O O O Si O Si Si O Si O O O O Si O O O O O O O O Si O Si Si Si O O Si O O O O O Hf O O O O O O Hf Hf Hf Hf O Hf Hf O O O O O O O Hf O Hf O O O O O O Hf O Hf Hf O O Hf O Hf O O O O O Hf Hf Hf O O Hf O O O Hf O O O Hf Hf O O Hf O O O O Hf Hf O O O Gd O O Gd O O O O B Gd Gd Gd O O O B O Gd O", "tags": "10011100110111100111001010010100011010000001010000110001011001111111010121122121211112211111222221211221122211222122111111112222111221221211222211111111111111111111", "positions_angstrom": [[0.744, 6.972, 9.935], [4.109, 6.675, 7.329], [1.584, 4.051, 7.852], [8.589, 2.754, 12.185], [10.009, 9.182, 15.725], [0.726, 5.43, 10.504], [2.352, 7.379, 5.575], [8.678, 5.124, 7.469], [5.115, 0.283, 10.022], [8.748, 3.112, 9.484], [1.629, 8.667, 6.296], [5.533, 4.448, 16.58], [0.187, 0.798, 10.938], [1.864, 8.092, 9.492], [2.295, 0.621, 12.49], [1.655, 8.47, 7.922], [7.398, 9.168, 8.385], [4.279, 7.117, 10.993], [6.053, 9.77, 10.858], [3.428, 5.021, 13.631], [3.836, 0.393, 6.154], [2.869, 3.189, 7.384], [4.69, 5.525, 10.883], [0.127, 3.354, 7.688], [2.435, 6.13, 12.983], [7.943, 5.652, 6.105], [7.91, 9.407, 5.285], [2.715, 1.374, 9.986], [6.96, 10.434, 7.465], [3.34, 7.441, 9.715], [5.672, 6.67, 7.748], [6.789, 10.482, 5.844], [5.194, 10.15, 5.604], [4.88, 2.951, 9.554], [2.374, 0.046, 15.1], [5.534, 3.272, 6.51], [1.747, 0.451, 10.972], [0.074, 8.82, 5.808], [6.182, 8.06, 8.444], [6.534, 6.389, 6.417], [7.602, 4.289, 5.232], [2.514, 9.981, 5.902], [3.943, 3.288, 6.154], [5.438, 8.276, 11.094], [9.007, 8.393, 6.011], [2.946, 1.011, 13.945], [3.984, 0.674, 7.759], [2.973, 6.073, 6.323], [8.116, 2.613, 7.135], [3.692, 1.853, 5.4], [9.684, 4.974, 10.897], [1.514, 4.459, 9.445], [9.042, 3.619, 7.983], [3.614, 4.779, 5.5], [7.008, 1.477, 5.2], [4.84, 3.574, 15.388], [8.846, 6.849, 5.458], [1.581, 5.352, 11.856], [7.098, 4.089, 16.758], [8.65, 8.45, 7.609], [5.913, 5.393, 8.716], [4.175, 1.393, 9.281], [6.626, 10.444, 12.183], [8.512, 3.814, 10.926], [3.333, 3.923, 14.793], [5.556, 4.444, 9.996], [8.049, 5.41, 14.013], [2.516, 4.656, 16.017], [7.038, 2.917, 5.969], [7.516, 9.64, 9.951], [1.665, 5.462, 7.074], [2.516, 2.61, 14.328], [0.381, 5.984, 23.794], [1.927, 4.46, 18.432], [0.683, 3.694, 16.607], [8.022, 7.726, 21.785], [5.301, 0.73, 21.98], [9.707, 1.007, 18.011], [8.066, 2.474, 23.74], [1.425, 6.866, 13.977], [0.376, 2.484, 23.799], [0.508, 7.394, 15.603], [0.635, 7.917, 19.657], [0.448, 4.064, 19.85], [3.138, 6.178, 17.672], [0.374, 9.487, 23.801], [6.774, 4.225, 23.367], [5.834, 7.558, 19.759], [10.087, 7.681, 17.99], [4.705, 4.17, 18.031], [9.728, 9.528, 20.142], [7.188, 8.069, 18.289], [8.022, 4.223, 21.782], [8.066, 9.47, 23.746], [5.301, 4.23, 21.977], [1.524, 7.736, 23.372], [0.051, 0.732, 21.983], [0.319, 0.741, 19.649], [2.772, 7.741, 21.785], [4.234, 0.923, 18.161], [6.965, 2.705, 19.13], [8.022, 0.722, 21.787], [5.301, 7.733, 21.979], [7.268, 1.675, 15.63], [3.125, 2.651, 18.507], [0.049, 7.735, 21.985], [4.186, 2.481, 22.266], [6.772, 7.726, 23.37], [4.571, 2.546, 20.165], [1.866, 2.102, 17.123], [1.522, 0.735, 23.375], [8.071, 5.97, 23.74], [9.437, 2.479, 22.269], [9.786, 3.885, 18.163], [5.625, 2.478, 23.794], [2.817, 9.486, 23.745], [1.501, 9.734, 18.901], [2.267, 7.624, 16.591], [5.932, 4.242, 19.901], [6.087, 7.818, 16.587], [8.106, 2.204, 17.411], [7.607, 9.104, 15.716], [7.069, 5.77, 19.415], [5.748, 0.837, 19.462], [2.772, 4.233, 21.781], [2.822, 5.985, 23.735], [2.819, 2.488, 23.743], [9.439, 5.979, 22.268], [4.644, 5.917, 20.204], [5.269, 9.489, 20.148], [5.077, 5.99, 16.317], [9.435, 9.482, 22.272], [6.77, 0.725, 23.372], [1.705, 2.298, 19.849], [5.628, 5.979, 23.791], [4.189, 5.982, 22.263], [2.198, 6.9, 19.203], [0.051, 4.23, 21.983], [9.74, 2.492, 20.266], [9.59, 2.879, 15.762], [1.526, 4.232, 23.369], [4.184, 9.482, 22.27], [5.624, 9.478, 23.798], [2.772, 0.739, 21.788], [9.032, 7.574, 14.342], [8.743, 5.902, 17.937], [10.413, 5.625, 16.256], [4.54, 1.018, 13.879], [3.035, 9.837, 16.933], [3.416, 7.251, 12.345], [4.628, 7.632, 18.15], [7.699, 6.593, 16.042], [8.697, 9.976, 13.783], [8.241, 6.496, 14.756], [8.85, 0.436, 11.893], [8.82, 9.495, 17.635], [6.298, 0.041, 14.501], [6.934, 4.263, 10.866], [7.13, 0.442, 18.096], [10.08, 5.948, 20.093], [8.843, 9.021, 14.833], [4.965, 9.248, 15.862], [8.057, 3.342, 14.363], [1.838, 9.401, 10.426]]}, "structure_after_r2SCAN": {"cell_angstrom": [10.5, 10.5, 29.0], "elements": "O O Si O O Si O O O O Si Si O Si O O Si Si Si O Si O O O Si Si O O O O Si Si O O O O Si O O O O O Si O Si Si O Si O O O O Si O O O O O O O O Si O Si Si Si O O Si O O O O O Hf O O O O O O Hf Hf Hf Hf O Hf Hf O O O O O O O Hf O Hf O O O O O O Hf O Hf Hf O O Hf O Hf O O O O O Hf Hf Hf O O Hf O O O Hf O O O Hf Hf O O Hf O O O O Hf Hf O O O Gd O O Gd O O O O B Gd Gd Gd O O O B O Gd O", "tags": "10011100110111100111001010010100011010000001010000110001011001111111010121122121211112211111222221211221122211222122111111112222111221221211222211111111111111111111", "positions_angstrom": [[0.765, 6.995, 9.945], [4.109, 6.675, 7.329], [1.584, 4.051, 7.852], [8.615, 2.766, 12.147], [10.055, 9.214, 15.671], [0.74, 5.45, 10.498], [2.352, 7.379, 5.575], [8.678, 5.124, 7.469], [5.133, 0.284, 10.011], [8.747, 3.118, 9.481], [1.629, 8.667, 6.296], [5.56, 4.471, 16.512], [0.207, 0.816, 10.821], [1.889, 8.102, 9.485], [2.274, 0.676, 12.431], [1.655, 8.47, 7.922], [7.398, 9.168, 8.385], [4.289, 7.11, 10.969], [6.056, 9.755, 10.84], [3.464, 5.074, 13.597], [3.836, 0.393, 6.154], [2.869, 3.189, 7.384], [4.693, 5.517, 10.882], [0.127, 3.354, 7.688], [2.446, 6.169, 12.963], [7.943, 5.652, 6.105], [7.91, 9.407, 5.285], [2.737, 1.402, 9.949], [6.96, 10.434, 7.465], [3.355, 7.424, 9.688], [5.672, 6.67, 7.748], [6.789, 10.482, 5.844], [5.194, 10.15, 5.604], [4.905, 2.952, 9.539], [2.389, 0.082, 15.011], [5.534, 3.272, 6.51], [1.764, 0.478, 10.91], [0.074, 8.82, 5.808], [6.182, 8.06, 8.444], [6.534, 6.389, 6.417], [7.602, 4.289, 5.232], [2.514, 9.981, 5.902], [3.943, 3.288, 6.154], [5.457, 8.257, 11.052], [9.007, 8.393, 6.011], [2.945, 1.066, 13.869], [3.984, 0.674, 7.759], [2.973, 6.073, 6.323], [8.116, 2.613, 7.135], [3.692, 1.853, 5.4], [9.691, 5.001, 10.863], [1.52, 4.476, 9.44], [9.042, 3.619, 7.983], [3.614, 4.779, 5.5], [7.008, 1.477, 5.2], [4.891, 3.607, 15.299], [8.846, 6.849, 5.458], [1.582, 5.365, 11.859], [7.132, 4.131, 16.716], [8.65, 8.45, 7.609], [5.913, 5.393, 8.716], [4.201, 1.4, 9.268], [6.622, 10.405, 12.174], [8.525, 3.845, 10.908], [3.371, 3.956, 14.737], [5.563, 4.442, 9.992], [8.082, 5.46, 13.889], [2.571, 4.668, 15.984], [7.038, 2.917, 5.969], [7.524, 9.642, 9.944], [1.665, 5.462, 7.074], [2.526, 2.663, 14.264], [0.258, 5.996, 23.652], [1.945, 4.47, 18.376], [0.703, 3.722, 16.522], [7.899, 7.737, 21.643], [5.178, 0.742, 21.838], [9.718, 1.044, 17.944], [7.943, 2.485, 23.598], [1.449, 6.903, 13.963], [0.253, 2.496, 23.657], [0.523, 7.416, 15.581], [0.611, 7.921, 19.576], [0.441, 4.068, 19.758], [3.161, 6.189, 17.631], [0.251, 9.498, 23.658], [6.651, 4.236, 23.225], [5.791, 7.572, 19.646], [10.13, 7.668, 17.878], [4.714, 4.171, 17.939], [9.674, 9.533, 20.028], [7.176, 8.064, 18.204], [7.899, 4.234, 21.64], [7.943, 9.482, 23.604], [5.178, 4.242, 21.835], [1.401, 7.747, 23.229], [-0.072, 0.744, 21.841], [0.298, 0.757, 19.582], [2.648, 7.753, 21.642], [4.24, 0.958, 18.065], [6.921, 2.736, 19.056], [7.898, 0.733, 21.645], [5.178, 7.745, 21.837], [7.275, 1.71, 15.648], [3.11, 2.668, 18.405], [-0.074, 7.746, 21.842], [4.063, 2.492, 22.124], [6.649, 7.737, 23.228], [4.517, 2.567, 20.064], [1.873, 2.124, 17.023], [1.399, 0.746, 23.232], [7.948, 5.981, 23.598], [9.314, 2.491, 22.127], [9.818, 3.882, 18.076], [5.502, 2.49, 23.652], [2.694, 9.498, 23.603], [1.455, 9.737, 18.853], [2.288, 7.604, 16.533], [5.886, 4.263, 19.812], [6.118, 7.842, 16.488], [8.112, 2.228, 17.393], [7.634, 9.114, 15.636], [7.0, 5.791, 19.334], [5.72, 0.863, 19.381], [2.649, 4.244, 21.639], [2.699, 5.997, 23.593], [2.696, 2.5, 23.601], [9.316, 5.99, 22.126], [4.57, 5.93, 20.069], [5.246, 9.508, 20.036], [5.122, 6.016, 16.262], [9.312, 9.493, 22.13], [6.648, 0.737, 23.23], [1.669, 2.301, 19.726], [5.505, 5.99, 23.649], [4.066, 5.993, 22.121], [2.158, 6.912, 19.115], [-0.072, 4.241, 21.841], [9.704, 2.507, 20.156], [9.623, 2.924, 15.68], [1.404, 4.244, 23.227], [4.061, 9.494, 22.128], [5.501, 9.49, 23.656], [2.649, 0.751, 21.646], [9.086, 7.618, 14.266], [8.724, 5.893, 17.844], [10.44, 5.626, 16.164], [4.538, 1.09, 13.777], [3.041, 9.84, 16.854], [3.419, 7.288, 12.311], [4.618, 7.67, 18.04], [7.709, 6.621, 15.922], [8.772, 10.036, 13.734], [8.28, 6.541, 14.642], [8.871, 0.458, 11.816], [8.842, 9.511, 17.574], [6.298, 0.096, 14.461], [6.947, 4.279, 10.854], [7.137, 0.476, 18.076], [10.034, 5.95, 19.988], [8.898, 9.06, 14.763], [4.986, 9.271, 15.783], [8.056, 3.376, 14.309], [1.898, 9.419, 10.407]]}, "run_times": ["melt and quench of 2 cells with the learned potential PET-MAD, 64 runs (164 atoms): 2,567 to 9,556 s each on 4 vCPUs (AMD EPYC, Intel Xeon).", "r²SCAN relaxation in VASP, 128 runs (164 atoms): 756 to 5,720 s each on 16 vCPUs (AMD EPYC, Intel Xeon).", "HSE06 single point in VASP, 4 runs (164 atoms): 1,456 to 2,248 s each on 16 vCPUs (AMD EPYC, Intel Xeon)."]}